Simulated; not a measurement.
{"formula": "CoSb2F12", "space_group": "P-1", "property": "infrared spectrum", "method": {"name": "r²SCAN+U+rVV10 (U = 2.3 eV on Co), from the harmonic vibrations at Γ and the Born charges, with those charges from Berry phases, and with the electronic permittivity in HSE06", "program": "dft", "known_error": "In our tests of r²SCAN on 200 measured infrared and Raman lines of 41 crystals, half of the frequencies were within 1.6% and nine in ten within 7%, soft ones worst, but no intensity was compared with a measurement; none of those tests was on a magnet."}, "notes": ["In our tests HSE06's electronic permittivity was 5% below the measured one in MnO, and 7 to 25% below PBEsol+U's in four oxides.", "By symmetry, the optical modes are 21Ag, seen in Raman spectra alone; and 21Au, seen in infrared spectra alone.", "Only a few kinds of bond are examined in naming a mode's motion, so it may also stretch others.", "The lines are at their harmonic, transverse frequencies. Stability away from Γ wasn't calculated. Intensities are areas, averaged over directions and for a mole of the formula as it's written. A relative one has the largest as 100, and is null where symmetry forbids the line. Only the main shares of the kinetic energy are given.", "The values leave out spin–orbit coupling.", "The remaining notes are on the crystal's structure and ground state.", "In our tests on five chlorides and bromides, the gap in r²SCAN with a U was up to 1.5 eV too narrow. We have tested no fluoride, whose gap may be several eV too narrow.", "r²SCAN+U+rVV10 can choose the wrong magnetic order, or give one to a crystal that really has none."], "structure": {"cell": {"a": 4.948, "b": 5.365, "c": 8.515, "alpha": 74.48, "beta": 89.87, "gamma": 62.85}, "sites": [["Co", "1a", 0, 0, 0], ["Sb", "2i", 0.2616, 0.5109, 0.7323], ["F", "2i", 0.0354, 0.2583, 0.4499], ["F", "2i", -0.0016, 0.7318, 0.8698], ["F", "2i", 0.0683, 0.2626, 0.7987], ["F", "2i", 0.463, 0.7441, 0.061], ["F", "2i", 0.453, 0.7439, 0.7138], ["F", "2i", 0.4606, 0.7458, 0.3699]], "relaxed_in": "r²SCAN+U+rVV10 (U = 2.3 eV on Co)", "starting_structure": "a guess, made by putting other elements into another crystal's structure, and relaxing or resizing it with learned potentials"}, "values": {"infrared_active_lines": 21, "strongest_line_cm-1": 584, "its_intensity_km_per_mol": 432, "total_intensity_km_per_mol": 2941, "highest_polar_longitudinal_frequency_cm-1": 725, "lines": [{"frequency_cm-1": 78, "symmetry": "Ag", "relative_intensity": null, "raman_active": true, "kinetic_energy": "F 53%, Sb 47%"}, {"frequency_cm-1": 84, "symmetry": "Ag", "relative_intensity": null, "raman_active": true, "kinetic_energy": "F 50%, Sb 50%"}, {"frequency_cm-1": 95, "symmetry": "Ag", "relative_intensity": null, "raman_active": true, "kinetic_energy": "Sb 52%, F 48%"}, {"frequency_cm-1": 96, "symmetry": "Au", "relative_intensity": 2, "raman_active": false, "kinetic_energy": "F 82%, Co 17%"}, {"frequency_cm-1": 104, "symmetry": "Au", "relative_intensity": 0, "raman_active": false, "kinetic_energy": "F 97%"}, {"frequency_cm-1": 115, "symmetry": "Au", "relative_intensity": 2, "raman_active": false, "kinetic_energy": "F 88%"}, {"frequency_cm-1": 128, "symmetry": "Ag", "relative_intensity": null, "raman_active": true, "kinetic_energy": "F 92%"}, {"frequency_cm-1": 134, "symmetry": "Ag", "relative_intensity": null, "raman_active": true, "kinetic_energy": "F 97%"}, {"frequency_cm-1": 165, "symmetry": "Au", "relative_intensity": 10, "raman_active": false, "kinetic_energy": "F 89%"}, {"frequency_cm-1": 166, "symmetry": "Ag", "relative_intensity": null, "raman_active": true, "kinetic_energy": "F 94%"}, {"frequency_cm-1": 173, "symmetry": "Au", "relative_intensity": 9, "raman_active": false, "kinetic_energy": "F 86%"}, {"frequency_cm-1": 179, "symmetry": "Au", "relative_intensity": 26, "raman_active": false, "kinetic_energy": "F 58%, Co 42%"}, {"frequency_cm-1": 190, "symmetry": "Ag", "relative_intensity": null, "raman_active": true, "kinetic_energy": "F 97%"}, {"frequency_cm-1": 203, "symmetry": "Au", "relative_intensity": 19, "raman_active": false, "kinetic_energy": "F 56%, Co 37%"}, {"frequency_cm-1": 207, "symmetry": "Ag", "relative_intensity": null, "raman_active": true, "kinetic_energy": "F 98%"}, {"frequency_cm-1": 214, "symmetry": "Au", "relative_intensity": 26, "raman_active": false, "kinetic_energy": "F 52%, Co 29%, Sb 19%"}, {"frequency_cm-1": 217, "symmetry": "Ag", "relative_intensity": null, "raman_active": true, "kinetic_energy": "F 91%"}, {"frequency_cm-1": 231, "symmetry": "Au", "relative_intensity": 34, "raman_active": false, "kinetic_energy": "F 82%"}, {"frequency_cm-1": 251, "symmetry": "Au", "relative_intensity": 34, "raman_active": false, "kinetic_energy": "F 70%, Sb 22%"}, {"frequency_cm-1": 260, "symmetry": "Au", "relative_intensity": 22, "raman_active": false, "kinetic_energy": "F 65%, Sb 24%"}, {"frequency_cm-1": 261, "symmetry": "Ag", "relative_intensity": null, "raman_active": true, "kinetic_energy": "F 79%, Sb 21%"}, {"frequency_cm-1": 273, "symmetry": "Au", "relative_intensity": 7, "raman_active": false, "kinetic_energy": "F 91%"}, {"frequency_cm-1": 281, "symmetry": "Ag", "relative_intensity": null, "raman_active": true, "kinetic_energy": "F 90%"}, {"frequency_cm-1": 287, "symmetry": "Ag", "relative_intensity": null, "raman_active": true, "kinetic_energy": "F 86%"}, {"frequency_cm-1": 301, "symmetry": "Ag", "relative_intensity": null, "raman_active": true, "kinetic_energy": "F 100%"}, {"frequency_cm-1": 317, "symmetry": "Ag", "relative_intensity": null, "raman_active": true, "kinetic_energy": "F 95%"}, {"frequency_cm-1": 318, "symmetry": "Au", "relative_intensity": 19, "raman_active": false, "kinetic_energy": "F 61%, Co 30%"}, {"frequency_cm-1": 337, "symmetry": "Ag", "relative_intensity": null, "raman_active": true, "kinetic_energy": "F 89%"}, {"frequency_cm-1": 339, "symmetry": "Au", "relative_intensity": 35, "raman_active": false, "kinetic_energy": "F 72%, Co 21%"}, {"frequency_cm-1": 353, "symmetry": "Au", "relative_intensity": 22, "raman_active": false, "kinetic_energy": "F 77%, Co 19%"}, {"frequency_cm-1": 487, "symmetry": "Ag", "relative_intensity": null, "raman_active": true, "kinetic_energy": "F 97%", "motion": "stretches Sb–F"}, {"frequency_cm-1": 496, "symmetry": "Ag", "relative_intensity": null, "raman_active": true, "kinetic_energy": "F 97%", "motion": "stretches Sb–F"}, {"frequency_cm-1": 510, "symmetry": "Au", "relative_intensity": 62, "raman_active": false, "kinetic_energy": "F 97%", "motion": "stretches Sb–F"}, {"frequency_cm-1": 523, "symmetry": "Au", "relative_intensity": 57, "raman_active": false, "kinetic_energy": "F 97%", "motion": "stretches Sb–F"}, {"frequency_cm-1": 584, "symmetry": "Au", "relative_intensity": 100, "raman_active": false, "kinetic_energy": "F 91%", "motion": "stretches Sb–F"}, {"frequency_cm-1": 622, "symmetry": "Ag", "relative_intensity": null, "raman_active": true, "kinetic_energy": "F 95%", "motion": "stretches Sb–F"}, {"frequency_cm-1": 675, "symmetry": "Ag", "relative_intensity": null, "raman_active": true, "kinetic_energy": "F 85%", "motion": "stretches Sb–F"}, {"frequency_cm-1": 677, "symmetry": "Au", "relative_intensity": 63, "raman_active": false, "kinetic_energy": "F 87%", "motion": "stretches Sb–F"}, {"frequency_cm-1": 680, "symmetry": "Au", "relative_intensity": 67, "raman_active": false, "kinetic_energy": "F 86%", "motion": "stretches Sb–F"}, {"frequency_cm-1": 681, "symmetry": "Ag", "relative_intensity": null, "raman_active": true, "kinetic_energy": "F 84%, Sb 16%", "motion": "stretches Sb–F"}, {"frequency_cm-1": 692, "symmetry": "Au", "relative_intensity": 63, "raman_active": false, "kinetic_energy": "F 86%", "motion": "stretches Sb–F"}, {"frequency_cm-1": 706, "symmetry": "Ag", "relative_intensity": null, "raman_active": true, "kinetic_energy": "F 82%, Sb 18%", "motion": "stretches Sb–F"}]}, "ground_state": {"method": "r²SCAN+U+rVV10", "program": "dft", "energy_above_hull_meV_per_atom": 0, "magnetic_order": "antiferromagnetic"}, "notes_on_the_results": {"notes": ["The Born charges, as means over directions and each element's atoms, are 2.35 for Co, 4.23 for Sb and −0.90 for F. A line's dipole needn't follow from the mean Born charges, since their principal values run from −1.80 to −0.60 for F."]}, "run_times": {"this_property": ["r²SCAN+U+rVV10 finite-difference Γ-point phonons with their ground state (30 atoms, 30 k-points, spin-polarised): 17 min on 16 vCPUs (AMD EPYC).", "r²SCAN+U+rVV10 single point with Berry-phase polarisation, 46 runs (30 atoms, 45 k-points, spin-polarised): 16 to 47 s each on 16 vCPUs (AMD EPYC), summing to 30 min.", "HSE06 single point (30 atoms, 12 k-points, spin-polarised): 6.6 min on 16 vCPUs (AMD EPYC).", "HSE06 DFPT permittivity and Born charges with their ground state (30 atoms, 12 k-points, further k-points of its own for the field's response, spin-polarised): 4.9 min on 32 vCPUs (AMD EPYC).", "Together these used 17 vCPU-hours."]}}